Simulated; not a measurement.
{"fragment": "CH2OH", "formula": "CH3O", "covered_by": "CO*, 10 in the cell, or 9.4 a nm²", "face": "Rh(211)", "about": "Part of a network of reactions for the thermal atomic layer deposition of Rh on itself. The slab was cut from the crystal at rev-vdW-DF2's lattice (a = 3.811 Å), and is 8.4 Å thick, with its lowest 50% of atoms held. It has (111) terraces three atoms wide, between (100) steps. In rev-vdW-DF2's tests of this slab with Cl, CO and an adatom, a finer k-mesh than the energies' moved an energy of adsorption by up to 0.02 eV (1.3%), a wider cell (where the site was the same) by 0.006 eV (0.4%), and more held layers by 0.03 eV (1.7%), where the percentages are of those energies' mean size. The clean slab has no moment in rev-vdW-DF2, but r²SCAN+rVV10 has a magnetic state that is 2 meV an atom lower, which isn't used.", "method": "Plane-wave PAW DFT in our DFT code. rev-vdW-DF2 made the structures and vibrations, from starts that learned potentials proposed, and r²SCAN+rVV10, optB88-vdW and RPBE are single points on those structures. optB88-vdW is close kin to rev-vdW-DF2, so their agreement shows little. RPBE has no dispersion, so it binds large fragments too weakly, to the slab and to each other. A star marks what is adsorbed. Energies are electronic, with no zero-point energy unless they say so. PET-MAD ran with D3 dispersion. The slab is Rh72, with its lowest 36 atoms held, in a cell of 1.07 nm² by 25 Å, with a dipole correction. Its k-mesh is 2×2 shifted for structures and 3×3 for energies, which are extrapolated from a Gaussian smearing of 0.2 eV. Each energy had a search for lower electronic states. rev-vdW-DF2's also tested for a magnet, and the other methods have spin only where it found one. In a bond or a structure the slab's atoms are marked (s) and the layer's (l), and z is from the slab's highest atom under the layer alone. Atoms count as bonded within 1.22 times the sum of their covalent radii plus 0.1 Å, and hollows of different stacking aren't told apart. Wavenumbers are with the slab held still, so by the reduced mass the stretch of a bond to one of its atoms is too low, by up to about half where that atom is much the lighter. The layer is held still too, so the stretch of a heavy atom's bond to one of its light atoms can be several times too low. The layer's copies are spectators, and whatever the equation names is added to them. Every structure has that same count, which stay whole on the slab but are arranged anew, and its energy is taken against the layer alone, as its own search arranged it, which needn't be the lowest way. What is added can squeeze the spectators into the rest of a small cell, which can cost more than on a wide face at this coverage. Only a metal atom that is added, bare or in a complex, may bond to spectators, and not if one of its ligands is their like. Any other bond to one counts as another species, and so as another step. Whether such a layer would form, or last at a process's temperature, isn't tested here.", "the_layer_alone_in_rev-vdW-DF2": {"copies_by_their_bonds": {"C to 2 Rh": 7, "C to 1 Rh": 2, "C to 3 Rh": 1}}, "known_errors": ["Against 9 binding energies of H, O and small molecules on Ru, Rh and Ir, derived from measurements, the mean absolute error was 0.33 eV (29% of the mean size) in rev-vdW-DF2, 0.49 (43%) in r²SCAN+rVV10, 0.33 (29%) in optB88-vdW and 0.29 (25%) in RPBE. In rev-vdW-DF2, all of them were too strong. RPBE's error is mostly that of NH₃ and two alkanes, which it binds too weakly or not at all. In rev-vdW-DF2, 7 differences between them of over 0.2 eV (0.61 on average) were 25% off, and 100% had the right sign. So rev-vdW-DF2 missed our pass mark (0.2 eV and 25%, with differences under 50% off and 85% right in sign). Trends between faces are barely tested. No measured case had a halogen, a precursor or a large ligand, or was on Mo or a compound.", "That check is of clean faces. Among spectators only two values were checked, water's binding among O on Ru and CO's barrier to burning among O on Rh (with 0.44 of a layer, against the measured 0.5), and the mean absolute error was 0.18 eV (20% of the mean size) in rev-vdW-DF2, 0.33 (37%) in r²SCAN+rVV10, 0.18 (21%) in optB88-vdW and 0.27 (30%) in RPBE. These are too few for a pass.", "A lower arrangement may exist. A fragment that is no step's reactant has seldom had such a start.", "Of 161 random states and tops on covered faces, a search twice as long from another seed found one lower by over 0.1 eV for 29 (18%), by 1.12 eV at most, and only a higher one for 25. It found one for 1 of the 2 that had none.", "In 14 random cases with no spin in the narrower cells, VASP's r²SCAN+rVV10 gave the saddles' heights over their two ends within 0.008 eV of this program's on average (1.0% of their mean size), and 0.04 eV at worst."], "search": "The learned potential PET-MAD relaxed 68 starts, and then 32 changes to the lowest. Some were set aside, as it bonded to a spectator (14 starts). Another learned potential relaxed the lowest again. DFT relaxed 5 of the proposed structures.", "reaction": "CH4(g) + H2O(g) → CH2OH* + 1.5 H2(g)", "its_energy_eV": {"covered": {"rev-vdW-DF2": 1.38, "r²SCAN+rVV10": 1.32, "optB88-vdW": 1.38, "RPBE": 2.74, "range": "1.42 eV, 83% of their mean size (0.06 eV without RPBE)", "signs": "agree"}, "clean": {"rev-vdW-DF2": 0.56, "r²SCAN+rVV10": 0.53, "optB88-vdW": 0.54, "RPBE": 1.35}}, "rise_from_the_clean_face_eV": {"rev-vdW-DF2": 0.82, "r²SCAN+rVV10": 0.79, "optB88-vdW": 0.84, "RPBE": 1.39, "range": "0.60 eV, 62% of their mean size (0.05 eV without RPBE)", "signs": "agree"}, "in_rev-vdW-DF2": {"bonded": "C to 1 Rh; O to 1 Rh", "bonded_on_the_clean_face": "C to 1 Rh; O to 1 Rh", "bonds_to_the_slab_Å": {"C1–Rh(s)": [2.15], "O4–Rh(s)": [2.17]}, "own_bonds_Å": {"C1–H2": 1.09, "C1–H3": 1.1, "C1–O4": 1.43, "O4–H5": 0.99}, "bader_charge_e": 0.05, "bader_charges_e": {"C1": 0.34, "H2": 0.09, "H3": 0.07, "O4": -1.02, "H5": 0.56}, "work_function_eV": {"the_layer_alone": 6.87, "with_it": 6.81}, "wavenumbers_cm-1": "156 222 243 313 482 628 705 915 1102 1175 1306 1401 2986 3096 3330", "to_the_nearest_spectators_Å": ["H5–C(l) 2.31", "C1–C(l) 2.59", "H2–C(l) 2.72"], "structure_Å": "C1 0.00 0.00 1.25; H2 0.61 0.47 2.02; H3 -0.29 -1.03 1.50; O4 -1.16 0.82 1.09; H5 -1.94 0.24 0.89; Rh(s) 1.18 -0.12 -0.54; Rh(s) -0.77 1.63 -0.88; C(l) -3.32 -1.53 1.47; C(l) 2.30 -1.12 0.86; C(l) 2.88 1.88 1.48"}, "run_times": ["a search for a fragment's layers with the learned potential PET-MAD (116 atoms): 4,606 s on 16 vCPUs (AMD EPYC).", "anneals by molecular dynamics, and relaxations with a learned potential, and not DFT (92 atoms): 106 s on one shared H100.", "relaxations with a learned potential, and not DFT, 2 runs (92 to 97 atoms): 2 s each on one shared H100.", "rev-vdW-DF2 relaxation of a slab in our DFT code, 10 runs (92 to 97 atoms): 125 to 486 s each on 16 vCPUs (AMD EPYC, Intel Xeon).", "rev-vdW-DF2 single point on a slab in our DFT code, with a search for lower electronic states, 3 runs (92 to 97 atoms): 31 to 668 s each on 16 vCPUs (AMD EPYC).", "a search for a fragment's poses with the learned potential PET-MAD (77 atoms): 210 s on 16 vCPUs (AMD EPYC).", "a search for a fragment's poses among spectators with the learned potential PET-MAD (97 atoms): 416 s on 16 vCPUs (AMD EPYC).", "r²SCAN+rVV10 single point on a slab in our DFT code, with a search for lower electronic states, 2 runs (92 to 97 atoms): 217 to 801 s each on 16 vCPUs (AMD EPYC, Intel Xeon).", "optB88-vdW single point on a slab in our DFT code, with a search for lower electronic states, 2 runs (92 to 97 atoms): 102 to 137 s each on 16 vCPUs (AMD EPYC, Intel Xeon).", "RPBE single point on a slab in our DFT code, with a search for lower electronic states, 2 runs (92 to 97 atoms): 79 to 92 s each on 16 vCPUs (AMD EPYC, Intel Xeon).", "rev-vdW-DF2 force constants of an adsorbate by finite differences in our DFT code (97 atoms): 2,391 s on 16 vCPUs (Intel Xeon)."]}